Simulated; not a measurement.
{"what": "The passage of one Br atom through monolayer h-BN with a four-atom hole (one N and its three neighbours) whose 6 rim atoms each carry one H.", "series": ["Non-metal atoms through monolayer h-BN with a four-atom hole (one N and its three neighbours) whose 6 rim atoms each carry one H (the atom changes)", "Br atoms through openings in monolayer h-BN (the opening changes)"], "method": "Plane-wave PAW DFT in VASP 6.6.1, with Gaussian smearing of 0.01 eV, and a correction of the energy for the cell's dipole. Structures, and every value that names no other method, are from r²SCAN+rVV10 on Γ alone, at its own lattice constant. Structures, paths and vibrations are on quicker settings (450 eV, coarser grids and softer datasets), and the values under energies are single points at 500 eV. At each minimum and top the next lower total moment was tried too. So was the next higher, if the free guest and the empty sheet have that much, if moments were opposed, or if the gap for turning a spin was under 1.2 eV. Where a low-lying state had two or more unpaired electrons on separate atoms, one start with those opposed was tried as well. The values of HSE06+D3(BJ), rev-vdW-DF2, RPBE+D3(0) are single points at those structures, from r²SCAN+rVV10's lowest spin state and any of another total within 0.4 eV, and not their own minima or saddles. D3 is added by the library dftd3, with no three-body term. The periodic cell is neutral, with one guest, and the sheet free-standing, with no substrate or field. Spin is collinear, with no spin–orbit coupling. Energies are static, with no zero-point or thermal terms, except where they say so.", "search": "The learned potential PET-MAD-S 1.6 proposed the structures: it dropped the atom on up to ten spots of each face (or of one, where they're alike) and put it at 16 random places in the sheet, all within 3.1 Å of the defect's middle, and relaxed 3 ways through, of which 1 had its minima relaxed in DFT. The minima and tops given here were then relaxed in r²SCAN+rVV10, with every atom free and the cell fixed, by our own optimiser. A hop's images were roughly relaxed across it, each with a spring to its proposed place, and its saddle was then converged with no spring. A saddle's order was tested only in the guest's own vibrations. The atom was also dropped into the widest channel in r²SCAN+rVV10 itself, and straight over the potential's best landing if that lay within the sheet and no other drop had reached it. The potential disfavours an unbonded atom, so DFT also tried it in the widest straight channel, which promised no lower way. The path is the lowest over all those hops, which may be joined through copies by symmetry. Hops that looked far lower than the highest weren't climbed. No path was tried on which the atom stays behind in place of one of the sheet's, or carries one away, so a lower route may exist.", "lab_check": "This kind missed its only measured barrier: r²SCAN+rVV10 gives 4.2 eV for H through flat graphene, four times the 1.0 eV that one lab infers for it (Sun et al., arXiv:1912.09220), perhaps of another process. H's binding to graphene is within 3% of a value inferred from its lifetime on graphite, and Si's bond in graphene's vacancy within 4% of its imaged length. Six of seven observed sites or moments are right. The exception is H on h-BN, which is seen on B in a thin film, and here rests unbonded. Nothing is checked for the chalcogenides, or for a barrier at a defect.", "known_errors": "The search can miss a lower path or minimum. Two random cases that were searched again, harder and from another seed, gave the same within 1 meV, which is too few to say how often. The cell's size is still untested for atoms. The other functionals are at the main one's lattice constant, so part of their spread is strain. In graphene and h-BN, RPBE gains about 0.8 eV for each Å by which the sheet's bonds lengthen in all, which can be most of a low barrier, and rev-vdW-DF2 a third of that. ", "definitions": "A minimum counts if the guest has pulled none of the sheet's atoms from its place and lies within 3.9 Å of the defect's axis, or else only where no other was found. A landing is the lowest such one that an atom dropped from that side relaxed into, which can lie within the sheet, or any lower one on the paths at over 0.5 Å from the middle on that side, if the way from there has the same top. A barrier is the path's top over that landing, so it leaves out the energy to get away again afterwards. The binding energy is the free atom's and the empty sheet's, less that of the deepest minimum that counts, which needn't lie on the path. A height is over the sheet's middle plane, as that lies about the atom. ", "empty_sheet": {"cell": "B33N35H6", "lattice_constant_A": 2.498, "faces_are_alike": true, "widest_straight_channel_radius_to_the_nuclei_A": 1.78, "buckling_A": 1.87, "cell_moment_muB": 0, "gap_between_the_cells_levels_at_Γ_eV": {"r²SCAN+rVV10": 4.97, "HSE06+D3(BJ)": 5.49}, "about": "It was relaxed from the lowest form that an earlier search, in our DFT code, had found from starts near the plain cut. One whose atoms have hopped to other sites could be lower.", "largest_move_as_the_opening_relaxed_A": 1.53}, "free_atom_moment_muB": {"r²SCAN+rVV10": 1.0, "HSE06+D3(BJ)": 1.0, "rev-vdW-DF2": 1.0, "RPBE+D3(0)": 1.0}, "outcome": "In r²SCAN+rVV10 the top lies 1.1 eV over the free atom, so a landed atom leaves the sheet more easily than it passes, unless leaving has as high a barrier, which wasn't calculated.", "energies": {"barrier_from_above_eV": {"r²SCAN+rVV10": 1.79, "HSE06+D3(BJ)": 1.85, "rev-vdW-DF2": 1.69, "RPBE+D3(0)": 1.78}, "binding_energy_eV": {"r²SCAN+rVV10": 0.71, "HSE06+D3(BJ)": 0.56, "rev-vdW-DF2": 0.8, "RPBE+D3(0)": 0.71}, "top_over_the_free_atom_eV": {"r²SCAN+rVV10": 1.12, "HSE06+D3(BJ)": 1.33, "rev-vdW-DF2": 0.92, "RPBE+D3(0)": 1.08}, "top_over_the_deepest_minimum_eV": {"r²SCAN+rVV10": 1.83, "HSE06+D3(BJ)": 1.89, "rev-vdW-DF2": 1.72, "RPBE+D3(0)": 1.79}, "deepest_minimum_over_half_a_molecule_of_Br₂_eV": {"r²SCAN+rVV10": 0.44, "HSE06+D3(BJ)": 0.59, "rev-vdW-DF2": 0.44, "RPBE+D3(0)": 0.41}, "top_over_half_a_molecule_of_Br₂_eV": {"r²SCAN+rVV10": 2.27, "HSE06+D3(BJ)": 2.48, "rev-vdW-DF2": 2.16, "RPBE+D3(0)": 2.19}, "deepest_minimum_over_an_adatom_on_the_perfect_sheet_eV": {"r²SCAN+rVV10": -0.19, "HSE06+D3(BJ)": -0.13, "rev-vdW-DF2": -0.21, "RPBE+D3(0)": -0.23}, "top_over_an_adatom_on_the_perfect_sheet_eV": {"r²SCAN+rVV10": 1.64, "HSE06+D3(BJ)": 1.76, "rev-vdW-DF2": 1.51, "RPBE+D3(0)": 1.56}}, "agreement": {"barrier_from_above": "The 4 functionals span 0.16 eV (9% of r²SCAN+rVV10's value), and agree on the sign.", "binding_energy": "The 4 functionals span 0.24 eV (34% of r²SCAN+rVV10's value), and agree on the sign.", "top_over_the_free_atom": "The 4 functionals span 0.41 eV (37% of r²SCAN+rVV10's value), and agree on the sign.", "note": "At the top the sheet's bonds are 0.35 Å longer in all than at the landing. By a fit across our cases, that alone lowers RPBE+D3(0)'s value by about 0.3 eV, as the sheet isn't at its own lattice constant, so the spread here isn't that of the fully relaxed methods."}, "the_guest's_vibrations_per_cm": {"about": "Harmonic, and negative where imaginary. The sheet is held still, so the top's lowest, which is taken as the one along the path, can be real. Those under about 100, or 200 for H, are within the noise.", "at_the_landing_from_above": [23, 44, 90], "at_the_top": [-52, 162, 180]}, "what_zero_point_energy_would_add_to_the_barrier_eV": 0.01, "rates": {"about": "Passages a second of an atom at the upper landing, by harmonic transition-state theory with no tunnelling: the prefactor times exp(−barrier/kT). The prefactor has only the guest's own vibrations and zero-point energy, with the sheet held still and soft or imaginary modes taken as at least 50 cm⁻¹, so it's rough, by a factor of ten or more. It leaves out getting away on the far side, and the atom's leaving, pairing or etching the sheet by easier ways.", "at_25_C": {"log10_of_the_prefactor_per_s": 11.3, "log10_of_the_rate_per_s": {"r²SCAN+rVV10": -18.9, "HSE06+D3(BJ)": -19.9, "rev-vdW-DF2": -17.2, "RPBE+D3(0)": -18.7}, "spread_in_decades": 2.7}, "at_400_C": {"log10_of_the_prefactor_per_s": 11.4, "log10_of_the_rate_per_s": {"r²SCAN+rVV10": -2.0, "HSE06+D3(BJ)": -2.5, "rev-vdW-DF2": -1.3, "RPBE+D3(0)": -2.0}, "spread_in_decades": 1.2}}, "landing_from_above": {"height_A": 2.58, "nearest_neighbours_A": {"H": [2.48], "N": [2.79]}, "moment_in_the_guest's_paw_sphere_muB": 0.45, "guest_bader_charge_e": -0.3, "largest_move_of_a_sheet_atom_A": 0.42, "cell_moment_muB": {"r²SCAN+rVV10": 1.0, "HSE06+D3(BJ)": 1.0, "rev-vdW-DF2": 1.0, "RPBE+D3(0)": 1.0}, "gap_between_the_cells_levels_at_Γ_eV": {"r²SCAN+rVV10": 0.51, "HSE06+D3(BJ)": 1.25}}, "deepest_minimum": {"height_A": 2.53, "nearest_neighbours_A": {"H": [2.35], "N": [2.77], "B": [2.98]}, "moment_in_the_guest's_paw_sphere_muB": 0.42, "guest_bader_charge_e": -0.32, "largest_move_of_a_sheet_atom_A": 2.07, "cell_moment_muB": {"r²SCAN+rVV10": 1.0, "HSE06+D3(BJ)": 1.0, "rev-vdW-DF2": 1.0, "RPBE+D3(0)": 1.0}, "gap_between_the_cells_levels_at_Γ_eV": {"r²SCAN+rVV10": 0.53, "HSE06+D3(BJ)": 1.3}}, "top_of_the_path": {"height_A": -0.04, "nearest_neighbours_A": {"H": [2.12, 2.21], "N": [2.54]}, "moment_in_the_guest's_paw_sphere_muB": 0.4, "guest_bader_charge_e": -0.31, "largest_move_of_a_sheet_atom_A": 1.79, "cell_moment_muB": {"r²SCAN+rVV10": 1.0, "HSE06+D3(BJ)": 1.0, "rev-vdW-DF2": 1.0, "RPBE+D3(0)": 1.0}, "gap_between_the_cells_levels_at_Γ_eV": {"r²SCAN+rVV10": 0.86, "HSE06+D3(BJ)": 1.67}, "energy_of_deforming_the_sheet_alone_eV": 1.04}, "held_in_the_widest_channel": {"about": "In r²SCAN+rVV10 on the quicker settings, with the atom held at the height at which that is narrowest, and all else roughly relaxed on a spring. It needn't be a minimum or a saddle.", "over_the_free_atom_eV": 1.33}, "path": {"about": "From above to below, in r²SCAN+rVV10 on the quicker settings. Energies count from the landing from above, and the images' include the smearing's entropy. Images are only roughly relaxed, on springs, and can lie a few per cent over a saddle. Of two humps in a hop that mirror each other only one was climbed.", "steps": [{"minimum_eV": 0.0, "height_A": 2.58, "nearest_neighbours_A": {"H": [2.48], "N": [2.79]}}, {"hop": "climbed", "top_eV": 1.76, "images_height_A": [2.58, 2.54, 2.43, 2.36, 2.21, 1.7, 1.11, 0.5, -0.04, -0.7, -1.25, -1.8, -2.0, -2.27, -2.34, -2.54, -2.58], "images_eV": [0.0, 0.02, 0.09, 0.21, 0.12, 0.46, 1.05, 1.57, 1.76, 1.6, 1.12, 0.5, 0.43, 0.13, 0.11, 0.02, 0.0], "images_cell_moment_muB": [1.0, 1.0, 1.0, 1.0, 1.0, 1.0, 1.0, 1.0, 1.0, 1.0, 1.0, 1.0, 1.0, 1.0, 1.0, 1.0, 1.0], "its_dips_relaxed": [{"minimum_eV": 0.0, "height_A": 2.59, "nearest_neighbours_A": {"H": [2.48], "N": [2.78]}}]}, {"minimum_eV": 0.0, "height_A": -2.58, "nearest_neighbours_A": {"H": [2.48], "N": [2.79]}}], "crosses_this_far_from_the_axis_A": 0.4}, "structures": {"about": "Cartesian positions in Å, from r²SCAN+rVV10, of the guest and then of 24 of the sheet's atoms about its way.", "cell": [[14.99, 0.0, 0.0], [-7.495, 12.982, 0.0], [0.0, 0.0, 14.0]], "empty": ["B -2.49 2.89 -0.25", "N -1.26 2.26 -0.65", "B 1.25 -3.62 0.21", "N 1.31 -2.20 0.04", "N 2.56 -0.04 -0.02", "B 0.00 2.96 -0.66", "N 1.26 2.32 -0.93", "N 0.00 4.36 -0.33", "B 2.53 -1.46 0.01", "N 3.78 -2.18 0.00", "B 3.76 0.72 -0.21", "B 2.51 2.92 -0.55", "N 3.74 2.17 -0.38", "B -3.75 0.71 0.25", "N -2.59 -0.04 0.66", "B -1.27 -3.64 0.55", "B -2.56 -1.48 0.67", "N -1.39 -2.25 0.94", "H -0.58 -1.80 1.33", "H -1.76 0.47 0.91", "H -1.29 1.28 -0.89", "H 1.27 1.39 -1.31", "H 1.70 0.47 0.15", "H 0.45 -1.71 -0.14"], "landing_from_above": ["Br 1.16 0.42 2.16", "B -2.49 2.89 -0.25", "N -1.26 2.28 -0.69", "B 1.25 -3.63 0.08", "N 1.31 -2.23 -0.21", "N 2.54 -0.05 -0.21", "B -0.01 2.97 -0.69", "N 1.25 2.37 -1.03", "N 0.00 4.36 -0.29", "B 2.52 -1.50 -0.14", "N 3.77 -2.19 -0.01", "B 3.77 0.73 -0.25", "B 2.51 2.93 -0.59", "N 3.74 2.17 -0.43", "B -3.74 0.71 0.28", "N -2.57 -0.04 0.65", "B -1.26 -3.63 0.51", "B -2.54 -1.47 0.66", "N -1.35 -2.24 0.86", "H -0.54 -1.76 1.23", "H -1.72 0.46 0.90", "H -1.28 1.29 -0.92", "H 1.25 1.51 -1.56", "H 1.67 0.44 -0.26", "H 0.44 -1.73 -0.33"], "deepest_minimum": ["Br -1.45 -1.04 2.13", "B -2.51 2.89 -0.16", "N -1.27 2.23 0.10", "B 1.27 -3.61 0.32", "N 1.37 -2.24 0.75", "N 2.68 -0.10 0.99", "B -0.02 2.92 0.11", "N 1.23 2.23 0.18", "N -0.01 4.36 0.00", "B 2.59 -1.50 0.69", "N 3.78 -2.18 0.26", "B 3.80 0.71 0.56", "B 2.50 2.89 0.28", "N 3.75 2.16 0.41", "B -3.79 0.72 -0.58", "N -2.63 -0.06 -0.94", "B -1.25 -3.60 -0.09", "B -2.57 -1.44 -0.60", "N -1.32 -2.17 -0.39", "H -0.44 -1.70 -0.56", "H -1.78 0.43 -1.17", "H -1.28 1.27 0.41", "H 1.22 1.23 0.08", "H 1.90 0.34 1.46", "H 0.56 -1.81 1.18"], "top_of_the_path": ["Br 0.32 0.23 -0.09", "B -2.53 2.97 -0.81", "N -1.26 2.50 -1.33", "B 1.28 -3.63 0.71", "N 1.43 -2.28 1.21", "N 2.81 -0.07 1.27", "B -0.01 3.06 -0.91", "N 1.32 2.40 -0.95", "N -0.02 4.37 -0.34", "B 2.64 -1.50 1.04", "N 3.80 -2.20 0.55", "B 3.78 0.68 0.54", "B 2.51 2.90 -0.21", "N 3.68 2.11 0.15", "B -3.79 0.70 -0.59", "N -2.62 -0.11 -0.65", "B -1.27 -3.62 0.19", "B -2.56 -1.50 -0.35", "N -1.34 -2.26 -0.22", "H -0.47 -1.81 -0.46", "H -1.73 0.36 -0.61", "H -1.24 1.59 -1.77", "H 1.48 1.65 -1.60", "H 1.99 0.42 1.59", "H 0.59 -1.80 1.50"]}, "run_times": ["r²SCAN+rVV10 relaxations of the perfect sheet's unit in VASP, at eight lattice constants (2 atoms): 412 s on 8 vCPUs (AMD EPYC).", "r²SCAN+rVV10 relaxation in VASP, with any trials of other spin states, 7 runs (74 to 75 atoms): 280 to 10,454 s each on 16 vCPUs (AMD EPYC, Intel Xeon).", "a search for resting places and paths, by the learned potential PET-MAD-S 1.6 (75 atoms): 427 s on 8 vCPUs (AMD EPYC).", "r²SCAN+rVV10 relaxation of one image across its path, in VASP, 16 runs (75 atoms): 1,556 to 5,117 s each on 16 vCPUs (AMD EPYC, Intel Xeon).", "r²SCAN+rVV10 search for a saddle in VASP, with the guest's vibrations and any trials of other spin states there (75 atoms): 2,772 s on 16 vCPUs (AMD EPYC).", "single points in VASP, with any trials of other spin states, by r²SCAN+rVV10, rev-vdW-DF2, RPBE+D3(0), 4 runs (74 to 75 atoms): 448 to 1,155 s each on 16 vCPUs (AMD EPYC, Intel Xeon).", "single points in VASP, with any trials of other spin states, by r²SCAN+rVV10, HSE06+D3(BJ), 4 runs (74 to 75 atoms): 251 to 798 s each on 32 vCPUs (AMD EPYC, Intel Xeon).", "single points in VASP, with any trials of other spin states, by r²SCAN+rVV10 (74 atoms): 507 s on 16 vCPUs (AMD EPYC).", "the guest's vibrations by finite differences, in r²SCAN+rVV10, in VASP (75 atoms): 1,440 s on 16 vCPUs (AMD EPYC).", "single points in VASP, with any trials of other spin states, by r²SCAN+rVV10, rev-vdW-DF2, RPBE+D3(0), 2 runs (1 to 2 atoms): 210 to 493 s each on 8 vCPUs (AMD EPYC).", "single points in VASP, with any trials of other spin states, by r²SCAN+rVV10, HSE06+D3(BJ), 2 runs (1 to 2 atoms): 146 to 341 s each on 8 vCPUs (AMD EPYC).", "single points in VASP, with any trials of other spin states, by r²SCAN+rVV10 (1 atoms): 458 s on 8 vCPUs (AMD EPYC).", "r²SCAN+rVV10 relaxation in VASP, with any trials of other spin states (2 atoms): 178 s on 8 vCPUs (AMD EPYC)."]}